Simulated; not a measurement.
{"formula": "EuTiO3", "space_group": "Pm-3m", "property": "relaxed structure and ground state", "method": {"name": "r²SCAN", "program": "dft", "in_general": "The crystal is relaxed with density functional theory in a plane-wave PAW code, using r²SCAN, a meta-GGA functional, with spin. DFT starts from a learned potential's guess (PET-MAD or PET-OMat) where that lies near the starting structure, and from the starting structure too where the guess goes far. A few collinear magnetic orders are tried wherever a moment survives, and the relaxation keeps the starting symmetry unless such an order lowers it. All this is at 0 K, for perfectly ordered crystals, without zero-point energy, spin–orbit coupling, a Hubbard U or long-range dispersion forces.", "caveats": ["r²SCAN can make the volume of a compound of divalent Eu 5% too small. It also binds trivalent Eu too weakly, by about 0.6 eV for each Eu atom beyond its usual error, in our test against measurement.", "The ground state's runs didn't search the filling of the open d or f shell, so a state of lower energy, perhaps with a gap, may have been missed."]}, "notes": ["r²SCAN can make the volume of a compound of divalent Eu 5% too small. It also binds trivalent Eu too weakly, by about 0.6 eV for each Eu atom beyond its usual error, in our test against measurement."], "caution": "Some of these results are doubtful; see the notes after them.", "values": {"volume_Å3_per_atom": 11.86, "density_g_per_cm3": 6.94, "formation_energy_eV_per_atom": -3.452, "cohesive_energy_eV_per_atom": 6.53, "band_gap_eV": 0.0, "magnetic_order": "antiferromagnetic", "net_spin_moment_μB_per_formula_unit": 0.0, "largest_atomic_spin_moment_μB": 6.68}, "structure": {"cell": {"a": 3.899}, "sites": [["Eu", "1a", 0, 0, 0], ["Ti", "1b", 0.5, 0.5, 0.5], ["O", "3c", 0, 0.5, 0.5]], "relaxed_in": "r²SCAN", "starting_structure": "a measured one from the Crystallography Open Database", "before_relaxation": {"space_group": "Pm-3m", "cell": {"a": 3.905}, "sites": [["Eu", "1a", 0, 0, 0], ["Ti", "1b", 0.5, 0.5, 0.5], ["O", "3c", 0, 0.5, 0.5]]}}, "measured": ["Measured at an unlisted temperature: a = 3.905 Å (Brous et al., Acta Crystallographica 6, 67, 1953; COD 2310755). The relaxed volume is 0.5% smaller."], "notes_on_the_results": {"notes": ["Relaxed EuTiO₃: space group Pm-3m, 5 atoms in the primitive cell, 11.86 Å³ per atom, 6.94 g/cm³", "Neighbours: Eu has 12 O at 2.76 Å [EuO₁₂ cuboctahedron]. Ti has 6 O at 1.95 Å [TiO₆ octahedron]. O has 2 Ti at 1.95 Å (180° apart) and 4 Eu at 2.76 Å. The shortest Eu–Ti distance is 3.38 Å, Eu–Eu 3.90 Å and Ti–Ti 3.90 Å.", "Formation energy: −3.452 eV per atom, from distorted bcc Eu (space group Cmme, antiferromagnetic in r²SCAN), ω-Ti (space group P6/mmm, lower in r²SCAN than its usual form) and O₂ molecules.", "Magnetism: undecided, since the lowest states are too close to rank with confidence. One has a net moment of 7.0 μB per formula unit, and the results here are for another, which is antiferromagnetic, with no net moment. Spins are opposed in all of the Eu–Eu pairs at 3.90 Å and in none at 5.51 Å. The spins form alternating (111) layers, 2.3 Å apart. The pairs that O bridges at over 140° are Eu–O–Eu at 5.51 Å (180°), all parallel. The moments within atomic spheres, whose radii are about 0.4 of each atom's shortest bond and so grow with it, are Eu ±6.68 μB.", "This is the lowest state found from 16 collinear starts. On the structure relaxed from parallel spins, rougher runs with fewer k-points give the states these energies in meV per Eu, by the share of Eu–Eu pairs that are opposed: this order (all at 3.90 Å and none at 5.51 Å), −4.3; parallel, 0; 1/3 at 3.90 Å and 2/3 at 5.51 Å, +4.0; 2/3 at 3.90 Å and 2/3 at 5.51 Å, +4.1. With the full k-points, and relaxed only where that promised a gain, this state lies 3.8 meV per Eu below parallel spins. Relaxing this order promised next to no gain, so its structure is the one to which the parallel start relaxed.", "Band gap (r²SCAN): none, as the valence and conduction bands overlap, by at least 0.05 eV. The density of states at the Fermi level, averaged over about 0.1 eV, is 0.26 per eV per atom. But r²SCAN puts europium's filled 4f states too high, which often closes a gap. The electrons here nearly fill whole bands, so the real crystal may well be a semiconductor."], "on_the_method": {"caveats": ["The density of states at the Fermi level, averaged over about 0.1 eV, is 0.26 per eV per atom. But r²SCAN puts europium's filled 4f states too high, which often closes a gap."]}}, "run_times": {"this_calculation": ["r²SCAN single point, 26 runs (spin-polarised): from 4 s (5 atoms, 256 k-points, light settings) to 23 s (20 atoms, 108 k-points, light settings) on 4 vCPUs, summing to 3.7 min.", "r²SCAN relaxation (5 atoms, 686 k-points, spin-polarised, 5 steps): 9 s on 4 vCPUs (Intel Xeon).", "r²SCAN single point with band energies, 2 runs (10 atoms, 9×9×9 k-mesh, spin-polarised): 9 s (bands at 232 k-points) and 11 s (bands at 72 k-points) on 16 vCPUs.", "r²SCAN single point with band energies (10 atoms, 9×9×9 k-mesh, bands at 12 k-points, spin-polarised): 14 s on 4 vCPUs (Intel Xeon).", "Together these used 22 vCPU-minutes."]}}